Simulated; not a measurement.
{"film": "amorphous TiO₂", "guest": "Cd", "method": "Plane-wave PAW DFT in our DFT code, at Γ, in fixed periodic cells with one added atom of the guest. Many starts were proposed by a learned potential, and r²SCAN found every structure here, with a cutoff of 330 eV, coarse grids and a held total spin. Energies are single points at those structures, with a free spin and the program's search for lower electronic states, in r²SCAN, r²SCAN+rVV10 and PBEsol at 570 eV, and in HSE06 and DD-PBE0 at 510 eV. (The cutoffs are smooth, and the program's warnings quote their upper ends, 10% higher.) Another method may prefer another site, spin or path than r²SCAN's. DD-PBE0 is PBE0 with 1/ε∞ of exact exchange, here 0.18. A full shell with a wide gap was tested for a magnetic state only in r²SCAN. There is no spin–orbit coupling, and no thermal or zero-point term. A cell's highest filled and lowest empty Kohn–Sham levels are given where they lie at the guest, shifted for its images, which can put them outside the gap.", "cells": "The film is modelled by 6 periodic cells, with no surface, which were chosen from 8 for a low energy and a wide gap. First the learned potential PET-MAD-S 1.6 quenched them from the melt at a median rate of about 50 K/ps, with springs to keep hot anions from pairing. r²SCAN, in an earlier build of our DFT code, then aged each by keeping whichever of over 100 local disturbances lowered it, and r²SCAN+rVV10 relaxed it to zero stress. This record uses 3 of them.", "check_against_measurements": "We found no measured energy of solution or charge level to check these against. Ten ions' bonds in silica, two silicate glasses and As₂Se₃ were a mean of 3.7% from those in X-ray absorption, and mostly too long, which missed our mark of 3%. The measured ions have compensating charges nearby, which these lack, and six are in a glass of another composition.", "known_errors": "Cells scatter by a median 0.14 eV, and in 10 trials another seed's first search moved the stablest energy by a mean of 0.15 eV (each about 6% of a typical one), and at worst by 0.65 eV. In cells four times as large, 9 energies at charge +1 moved by a mean of 0.02 eV (about 1%), 16 at +2 by 0.10 eV (2%), and 10 at higher charges by 0.25 eV (5%), and at worst by 0.53 eV. About a tenth of charged sites have a potential that is centred away from the guest, and can be further off. VASP's r²SCAN, at the same structures, differed from 21 energies of solution by a mean of 0.04 eV (1.5%). A search twice as hard found a site over 0.1 eV lower for 16 of 81 charges, and ended that much higher for 3. Real films have rarer and deeper sites, and other defects, than a few small cells do, and their density may differ.", "film_alone": {"atoms_in_a_cell": {"O": 72, "Ti": 36}, "density_g_per_cm3": 3.83, "r²SCAN_permittivity_at_Γ_as_a_median_of_three_cells": {"static": 33.0, "optical": 5.44}, "gap_at_Γ_eV": {"r²SCAN": 3.01, "r²SCAN+rVV10": 3.01, "PBEsol": 2.63, "HSE06": 4.2, "DD-PBE0": 4.3}}, "definitions": "An energy of solution is that of moving one atom from its own crystal (hcp Cd, relaxed in each semilocal method on a dense mesh), or from the vacuum, to the lowest site found in a cell. Any electrons go to or from the middle of that method's gap. A real contact sets another Fermi level, and each eV higher adds the charge × 1 eV, so a negative energy needn't mean that the metal dissolves. A charge is the whole cell's, and needn't be the guest's oxidation state. Its images are corrected by Kumagai and Oba's scheme. Charges from 0 to +2 were tried. A learned potential relaxed over 100 starts in a cell, in its voids and its bonds, and at each charge r²SCAN relaxed the lowest few and some others. In cell 1 r²SCAN also started from low sites found there for Rh, Au and Ge. In cell 2 r²SCAN also started from low sites found there for Au, Ca and Fe. In cell 3 r²SCAN also started from low sites found there for Co, Pb and Pt. The guest replaces no atom, so a slow reaction with the film could end lower. A charge has values only if r²SCAN leaves no loose electron, hole or spin in the film in at least half of the cells, though the film's own bonds may take up or give a pair of electrons. A level under 0 or over the gap lies in a band. Two of the film's atoms count as bonded up to 0.33 Å over their covalent radii's sum, unless both are Si, Ge, B or P and they share two or more N, O or C neighbours. A bond is listed as broken or made only if their distance also changes by over 0.5 Å, and a metal's contacts with metals, Si or Ge aren't listed.", "stablest_charge_at_mid-gap": {"r²SCAN": "+2", "r²SCAN+rVV10": "+2", "PBEsol": "+2", "HSE06": "+2", "DD-PBE0": "+2"}, "its_mean_energy_of_solution_eV": {"from_its_crystal": {"r²SCAN": -2.61, "r²SCAN+rVV10": -2.78, "PBEsol": -2.15}, "from_the_free_atom": {"r²SCAN": -3.68, "r²SCAN+rVV10": -4.12, "PBEsol": -3.35, "HSE06": -3.49, "DD-PBE0": -3.24}}, "methods_agree_on": {"the_sign_from_its_crystal": true, "the_sign_from_the_free_atom": true}, "by_charge": {"+2": {"mean_from_its_crystal_eV": {"r²SCAN": -2.61, "r²SCAN+rVV10": -2.78, "PBEsol": -2.15}, "mean_from_the_free_atom_eV": {"r²SCAN": -3.68, "r²SCAN+rVV10": -4.12, "PBEsol": -3.35, "HSE06": -3.49, "DD-PBE0": -3.24}, "r²SCAN_lowest_sites": {"cell 1": {"from_its_crystal_eV": -2.51, "charge_correction_in_that_eV": 0.12, "film's_bonds_changed": {"broken": {"Ti–O": 4}, "made": {"Ti–O": 3}}, "neighbours_Å": "O 2.15, O 2.19, O 2.23, O 2.27", "guest's_Bader_charge_e": 1.41, "cell's_moment_μB": 0, "atoms_within_3.6_Å_of_the_guest_xyz": "O -0.79 -0.78 -1.84; O 0.31 -1.21 1.80; O 1.81 1.28 0.20; O -0.65 1.98 0.92; O -2.97 0.49 0.53; O 2.58 -0.58 -1.55; O -1.77 2.08 -1.41; Ti 0.78 3.12 0.90; O -2.16 -1.17 2.33; Ti -1.72 0.69 -2.84; O 0.55 0.94 3.23; Ti -2.45 2.45 0.37; Ti -0.68 -2.51 -2.36; O -0.11 1.61 -3.14; Ti -0.50 -0.70 3.42; Ti 3.04 0.96 1.63; O 0.61 3.39 -1.02"}, "cell 2": {"from_its_crystal_eV": -2.47, "charge_correction_in_that_eV": 0.17, "film's_bonds_changed": "none", "neighbours_Å": "O 2.12, O 2.21, O 2.29, O 2.30, O 2.37", "guest's_Bader_charge_e": 1.39, "cell's_moment_μB": 0, "atoms_within_3.6_Å_of_the_guest_xyz": "O -0.24 -0.64 -2.01; O 0.59 0.89 1.94; O -1.57 -0.77 1.47; O 1.37 -1.85 0.06; O 0.08 2.32 -0.43; O 2.17 0.45 -1.67; O -1.14 -2.74 -0.69; O 2.99 0.18 0.64; Ti 0.05 2.79 1.31; O -1.71 2.03 1.80; O -1.75 1.41 -2.33; Ti -1.44 0.40 2.89; Ti 3.02 -1.18 -0.70; Ti 1.29 -0.50 -3.04; Ti -0.27 2.54 -2.32; Ti 2.40 0.54 2.42; Ti 0.55 -3.44 0.13; Ti -2.24 -2.50 0.95; Ti -1.25 -2.17 -2.46"}, "cell 3": {"from_its_crystal_eV": -2.85, "charge_correction_in_that_eV": 0.11, "film's_bonds_changed": {"broken": {"Ti–O": 11}, "made": {"Ti–O": 12}}, "neighbours_Å": "O 2.23, O 2.33, O 2.36, O 2.42, O 2.43, O 2.43", "guest's_Bader_charge_e": 1.42, "cell's_moment_μB": 0, "atoms_within_3.6_Å_of_the_guest_xyz": "O 1.55 0.01 1.61; O 1.23 1.70 -1.01; O -1.49 -0.58 1.74; O 1.61 -1.67 -0.69; O -1.72 1.66 0.42; O -0.79 -1.34 -1.87; O -1.33 1.15 -2.42; O 0.27 -2.28 2.16; O 1.09 0.05 -2.99; Ti 0.99 -1.77 -2.47; Ti -2.14 1.10 2.19; Ti 0.33 1.92 -2.66; O -3.27 -0.50 -0.56; Ti -2.46 -0.25 -2.40; O -1.44 -3.21 -0.36"}}}}, "charges_with_no_value": {"0": "In r²SCAN an electron lies in the film, away from the guest, in most or all of the cells.", "+1": "In r²SCAN an electron lies in the film, away from the guest, in most or all of the cells."}, "run_times": ["the guest's starting places, by geometry alone, 3 runs: 5 to 9 s each on 4 vCPUs (AMD EPYC 9755).", "relaxations with a learned potential, and not DFT, 18 runs (109 atoms): 7 to 19 s each on one shared H100.", "relaxations at each charge, in r²SCAN at the searches' cutoff, in our DFT code, 3 runs (109 atoms): 38 to 40 s each on one H100.", "relaxations at each charge, in r²SCAN at the searches' cutoff, in our DFT code, 3 runs (109 atoms): 167 to 226 s each on 4 vCPUs (AMD EPYC 9755).", "single points in r²SCAN, then r²SCAN+rVV10, then PBEsol, with the search for lower states, in our DFT code, 6 runs (108 to 109 atoms): 77 to 255 s each on 8 vCPUs (AMD EPYC, AMD EPYC 9755).", "single points in HSE06, then DD-PBE0, with the search for lower states, in our DFT code, 3 runs (108 atoms): 14 to 15 s each on one H200.", "relaxations of the film with the guest taken out, in r²SCAN at the searches' cutoff, in our DFT code, 4 runs (108 atoms): 59 to 169 s each on 4 vCPUs (AMD EPYC 9755).", "single points in HSE06, then DD-PBE0, with the search for lower states, in our DFT code, 3 runs (109 atoms): 15 to 34 s each on one H100.", "single points in r²SCAN, with the search for lower states, in our DFT code, 2 runs (108 atoms): 101 to 192 s each on 8 vCPUs (AMD EPYC 9755).", "the free atom in r²SCAN, in our DFT code (1 atoms): 21 s on 8 vCPUs (AMD EPYC).", "the free atom in r²SCAN+rVV10, in our DFT code (1 atoms): 33 s on 8 vCPUs (AMD EPYC).", "the free atom in PBEsol, in our DFT code (1 atoms): 8 s on 8 vCPUs (AMD EPYC).", "the free atom in HSE06, in our DFT code (1 atoms): 29 s on 8 vCPUs (AMD EPYC).", "the free atom in DD-PBE0, in our DFT code (1 atoms): 71 s on 8 vCPUs (AMD EPYC 9755).", "the guest's own crystal, relaxed in r²SCAN, in our DFT code (2 atoms): 21 s on 8 vCPUs (AMD EPYC).", "the guest's own crystal, relaxed in r²SCAN+rVV10, in our DFT code (2 atoms): 26 s on 8 vCPUs (AMD EPYC).", "the guest's own crystal, relaxed in PBEsol, in our DFT code (2 atoms): 16 s on 8 vCPUs (AMD EPYC)."]}